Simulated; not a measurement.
{"step": "N2H4* + Br* → NH2NH* + HBr*", "covered_by": "Br*, 6 in the cell, or 5.3 a nm²", "face": "Mo(110)", "about": "Part of a network of reactions for the thermal atomic layer deposition of Mo on itself. The slab was cut from the crystal at rev-vdW-DF2's lattice (a = 3.149 Å), and is 6.7 Å thick, with its lowest 50% of atoms held. In rev-vdW-DF2's tests of this slab with Cl, CO and an adatom, a finer k-mesh than the energies' moved an energy of adsorption by up to 0.03 eV (1.5%), a wider cell (where the site was the same) by 0.02 eV (0.8%), and more held layers by 0.02 eV (0.9%), where the percentages are of those energies' mean size. ", "method": "Plane-wave PAW DFT in our DFT code. rev-vdW-DF2 made the structures and vibrations, from starts that learned potentials proposed, and r²SCAN+rVV10, optB88-vdW and RPBE are single points on those structures. optB88-vdW is close kin to rev-vdW-DF2, so their agreement shows little. RPBE has no dispersion, so it binds large fragments too weakly, to the slab and to each other. A star marks what is adsorbed. Energies are electronic, with no zero-point energy unless they say so. PET-MAD ran with D3 dispersion. The slab is Mo64, with its lowest 32 atoms held, in a cell of 1.12 nm² by 25 Å, with a dipole correction. Its k-mesh is 2×2 shifted for structures and 3×3 for energies, which are extrapolated from a Gaussian smearing of 0.2 eV. Each energy had a search for lower electronic states. rev-vdW-DF2's also tested for a magnet, and the other methods have spin only where it found one. In a bond or a structure the slab's atoms are marked (s) and the layer's (l), and z is from the slab's highest atom under the layer alone. Atoms count as bonded within 1.22 times the sum of their covalent radii plus 0.1 Å, and hollows of different stacking aren't told apart. Wavenumbers are with the slab held still, so by the reduced mass the stretch of a bond to one of its atoms is too low, by up to about half where that atom is much the lighter. The layer is held still too, so the stretch of a heavy atom's bond to one of its light atoms can be several times too low. The layer's copies are spectators, and whatever the equation names is added to them. Every structure has that same count, which stay whole on the slab but are arranged anew, and its energy is taken against the layer alone, as its own search arranged it, which needn't be the lowest way. What is added can squeeze the spectators into the rest of a small cell, which can cost more than on a wide face at this coverage. Only a metal atom that is added, bare or in a complex, may bond to spectators, and not if one of its ligands is their like. Any other bond to one counts as another species, and so as another step. Whether such a layer would form, or last at a process's temperature, isn't tested here. Each reactant and product is at its lowest found, in a cell of its own with the whole layer.", "the_layer_alone_in_rev-vdW-DF2": {"copies_by_their_bonds": {"Br to 3 Mo": 6}}, "search": "The learned potential PET-MAD began 18 scans and 40 guesses with the bonds half made, tried tops in 32 further arrangements of the spectators, and refined the lowest. DFT tried 2 of its lowest paths, and a lower one may exist. Moves between sites, of the spectators too, are taken to be faster than the step.", "known_errors": ["Against 15 barriers of small molecules on Ru, Rh, Ir and NiAl, derived from measurements (three are those of functionals that match molecular beams, one of them RPBE), the mean absolute error was 0.41 eV (46% of the mean size) in rev-vdW-DF2, 0.50 (55%) in r²SCAN+rVV10, 0.35 (39%) in optB88-vdW and 0.16 (18%) in RPBE. On average rev-vdW-DF2 put the 7 from the gas 0.56 eV (77%) too low, the 5 splittings on the surface 0.29 eV (31%) too low and the 3 recombinations 0.28 eV (22%) too high. In rev-vdW-DF2, 29 differences between them of over 0.2 eV (0.87 on average) were 58% off, and 86% had the right sign. So rev-vdW-DF2 missed our pass mark (0.2 eV and 25%, with differences under 50% off and 85% right in sign). RPBE met it. Trends between faces are barely tested. No measured case had a halogen, a precursor or a large ligand, or was on Mo or a silicide.", "That check is of clean faces. Among spectators only two values were checked, water's binding among O on Ru and CO's barrier to burning among O on Rh (with 0.44 of a layer, against the measured 0.5), and the mean absolute error was 0.18 eV (20% of the mean size) in rev-vdW-DF2, 0.33 (37%) in r²SCAN+rVV10, 0.18 (21%) in optB88-vdW and 0.27 (30%) in RPBE. These are too few for a pass.", "A lower arrangement may exist. A fragment that is no step's reactant has seldom had such a start.", "Of 161 random states and tops on covered faces, a search twice as long from another seed found one lower by over 0.1 eV for 29 (18%), by 1.12 eV at most, and only a higher one for 25. It found one for 1 of the 2 that had none.", "In 14 random cases with no spin in the narrower cells, VASP's r²SCAN+rVV10 gave the saddles' heights over their two ends within 0.008 eV of this program's on average (1.0% of their mean size), and 0.04 eV at worst."], "outcome": "The top is a saddle that was converged on DFT's forces, with a negative curvature along its mode. DFT relaxations from its two sides gave the structures before and after it. Those could stop at 0.05 eV/Å, so either may be a shelf and no true minimum.", "top_above_the_reactants_eV": {"covered": {"rev-vdW-DF2": 1.76, "r²SCAN+rVV10": 1.89, "optB88-vdW": 1.78, "RPBE": 1.77, "range": "0.13 eV, 7% of their mean size (0.13 eV without RPBE)"}}, "top_above_the_products_eV": {"covered": {"RPBE": 0.75}}, "reaction_energy_eV": {"covered": {"rev-vdW-DF2": 1.04, "r²SCAN+rVV10": 1.17, "optB88-vdW": 1.06, "RPBE": 1.01, "range": "0.16 eV, 15% of their mean size (0.13 eV without RPBE)", "signs": "agree"}, "clean": {"rev-vdW-DF2": 1.31, "r²SCAN+rVV10": 1.44, "optB88-vdW": 1.31, "RPBE": 1.36}}, "rates": {"about": "By transition-state theory, at kT/h over the highest in free energy of the top and the two sides, with no tunnelling, diffusion or count of equivalent paths. Where two fragments meet, a constant is per site, and is to be multiplied by both coverages. The adsorbate's atoms vibrate harmonically on a rigid slab, with imaginary modes and those under 50 cm⁻¹ raised to that, which understates the entropy of what is loosely bound. They leave out the layer's own vibrations and the entropy of its arrangements.", "°C": [200, 300, 400], "forward": {"rev-vdW-DF2_zero_point_change_to_the_top_eV": -0.18, "rev-vdW-DF2_prefactor_over_the_top_at_300_°C_per_s": "1.1e+13", "log10_rate_constant_per_s": {"rev-vdW-DF2": [-3.8, -0.8, 1.3], "r²SCAN+rVV10": [-5.2, -1.9, 0.4], "optB88-vdW": [-4.0, -1.0, 1.1], "RPBE": [-3.9, -0.9, 1.3], "range": [1.4, 1.1, 0.9], "range_without_RPBE": [1.4, 1.1, 0.9]}}, "backward": {"rev-vdW-DF2_zero_point_change_to_the_top_eV": -0.03, "rev-vdW-DF2_prefactor_over_the_top_at_300_°C_per_s": "4.7e+12", "log10_rate_constant_per_s": {"rev-vdW-DF2": [5.3, 6.6, 7.5], "r²SCAN+rVV10": [5.3, 6.6, 7.5], "optB88-vdW": [5.2, 6.6, 7.5], "RPBE": [4.9, 6.3, 7.3], "range": [0.4, 0.3, 0.2], "range_without_RPBE": [0.1, 0.0, 0.0]}}}, "in_rev-vdW-DF2": {"apart": {"N2H4*": "N to 1 Mo (×2)", "Br*": "Br to 3 Mo", "HBr*": "Br to 1 Mo", "NH2NH*": "N to 2 Mo; N to 1 Mo"}, "along_the_path": {"before": {"eV_against_the_top_on_the_structures_mesh": -1.89, "parting_N4–H6_Å": 1.03, "forming_H6–Br7_Å": 2.78, "bonded": "N to 1 Mo (×2); Br to 3 Mo"}, "top": {"eV_against_the_top_on_the_structures_mesh": 0.0, "parting_N4–H6_Å": 2.2, "forming_H6–Br7_Å": 1.48, "bonded": "N to 1 Mo; N to 2 Mo; Br to 1 Mo"}, "after": {"eV_against_the_top_on_the_structures_mesh": -0.16, "parting_N4–H6_Å": 3.92, "forming_H6–Br7_Å": 1.48, "bonded": "N to 1 Mo; N to 3 Mo; Br to 1 Mo"}}, "at_the_top": {"bonds_to_the_slab_Å": {"N1–Mo(s)": [2.16], "N4–Mo(s)": [2.23, 2.31], "Br7–Mo(s)": [2.81]}, "own_bonds_Å": {"N1–H2": 1.03, "N1–H3": 1.03, "N1–N4": 1.44, "N4–H5": 1.03, "H6–Br7": 1.48}, "bader_charge_e": -0.41, "bader_charges_e": {"N1": -0.74, "H2": 0.39, "H3": 0.4, "N4": -0.8, "H5": 0.36, "H6": 0.17, "Br7": -0.18}, "work_function_eV": {"the_layer_alone": 4.43, "with_it": 3.99}, "wavenumbers_cm-1": "289i 68 75 84 195 208 338 377 400 479 597 688 874 1024 1123 1323 1537 2021 3253 3297 3352", "to_the_nearest_spectators_Å": ["H3–Br(l) 2.65", "H5–Br(l) 2.99", "N1–Br(l) 3.14"]}}, "notes": ["The clean face's top is no saddle."], "run_times": ["a search for a fragment's layers with the learned potential PET-MAD (78 atoms): 1,186 s on 16 vCPUs (AMD EPYC).", "anneals by molecular dynamics, and relaxations with a learned potential, and not DFT (70 atoms): 137 s on one shared H100.", "relaxations with a learned potential, and not DFT (70 atoms): 1 s on one shared H100.", "rev-vdW-DF2 relaxation of a slab in our DFT code, 5 runs (70 atoms): 35 to 174 s each on 16 vCPUs (AMD EPYC, Intel Xeon).", "rev-vdW-DF2 single point on a slab in our DFT code, with a search for lower electronic states, 4 runs (70 to 77 atoms): 18 to 619 s each on 16 vCPUs (AMD EPYC, Intel Xeon).", "a search for a fragment's poses with the learned potential PET-MAD (70 atoms): 176 s on 16 vCPUs (AMD EPYC).", "a search for a step's saddles with the learned potential PET-MAD, 2 runs (71 to 77 atoms): 1,850 to 2,170 s each on 16 vCPUs (AMD EPYC).", "a search for a fragment's poses among spectators with the learned potential PET-MAD (76 atoms): 154 s on 16 vCPUs (AMD EPYC).", "rev-vdW-DF2 search for a saddle and its ends in our DFT code, with the learned potential PET-MAD choosing the steps (77 atoms): 4,053 s on 16 vCPUs (Intel Xeon).", "r²SCAN+rVV10 single point on a slab in our DFT code, with a search for lower electronic states, 2 runs (70 to 77 atoms): 139 to 524 s each on 16 vCPUs (AMD EPYC, Intel Xeon).", "optB88-vdW single point on a slab in our DFT code, with a search for lower electronic states, 2 runs (70 to 77 atoms): 63 to 65 s each on 16 vCPUs (AMD EPYC, Intel Xeon).", "RPBE single point on a slab in our DFT code, with a search for lower electronic states, 2 runs (70 to 77 atoms): 44 to 48 s each on 16 vCPUs (AMD EPYC, Intel Xeon).", "rev-vdW-DF2 force constants of an adsorbate by finite differences in our DFT code, 2 runs (77 atoms): 392 to 694 s each on 16 vCPUs (AMD EPYC, Intel Xeon)."]}